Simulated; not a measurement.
{"formula": "Ag3TaS4", "space_group": "P-43m", "property": "point defect", "of": {"defect": "Ta on Ag's site"}, "method": {"name": "DD-RSH-CAM supercell at one k-point, with the atoms held where r²SCAN+rVV10 left them after a search in PBEsol, and corrected for its size", "program": "VASP 6.6.1, with our DFT code for the band gap and the permittivities, and pydefect 0.10.1 for the correction"}, "notes": ["Charges from +4 to −2 were calculated, in a supercell of 48 atoms whose images lie 10.4 Å apart. There, at one mean-value k-point, away from Γ, VASP relaxed 26 defect structures with PBEsol, and then, with r²SCAN+rVV10, the best at each charge that the defect held. A relaxation stops, often at its first step in the second functional, once it is predicted to gain under 4 meV more in the first or 8 meV in the second, and that gain is counted. One that runs out of steps may have up to 50 meV left. The size correction (after Kumagai and Oba) uses a static permittivity of 4.9.", "VASP then ran DD-RSH-CAM on six of the defect's structures and on the perfect cell, with the atoms held. Those are the states that were stable in r²SCAN or might become so, with any other spin that lay lowest in PBEsol but that neither of the two could hold, and the hybrid hasn't tested any other charge. The valence-band top is the perfect cell's highest level, moved by r²SCAN's step from its k-point to the true top, and the gap of 3.7 eV is DD-RSH-CAM's by our DFT code. These values leave out spin–orbit coupling, which narrows the ground state's gap by 0.05 eV. DD-RSH-CAM's share of exact exchange falls from 100% at short range to 22% at long range, which is the inverse of the crystal's electronic permittivity, and is half way between at 0.4 Å. Where a band edge is made of d levels whose shell isn't full, DD-RSH-CAM's gap can be far too wide: by 1 to 3 eV in the monoxides from MnO to NiO (Liu et al., 2020, J. Phys.: Condens. Matter 32, 015502). In our tests it is 0.7 eV too wide in TiO₂, whose shell is empty, and in LiCoO₂, whose cobalt has no moment, it is 6.5 eV where HSE06 gives 4.2.", "Where Ta has a partly filled d or f shell, its levels are less sure, since its structures and spins come from semilocal functionals, and a hybrid too can misplace such a shell.", "Each charge's spin was chosen at a k-point that splits degenerate levels, and in PBEsol unless another came close there, so a higher one may be the true one. Only the nearest neighbours are listed, so longer bonds may be left out.", "The remaining notes are on the crystal's structure and ground state.", "r²SCAN+rVV10 puts Cu's and Ag's filled d levels too high, so such a compound's gap is typically 0.6 to 1.1 eV too narrow, and can close."], "values": {"host_band_gap_eV": 3.72, "stable_charges": [2, 1, 0, -1], "transition_levels": [{"charges": "+2/+1", "above_valence_band_eV": 0.35, "below_conduction_band_eV": 3.38}, {"charges": "+1/0", "above_valence_band_eV": 1.41, "below_conduction_band_eV": 2.31}, {"charges": "0/-1", "above_valence_band_eV": 3.29, "below_conduction_band_eV": 0.43}]}, "structure": {"cell": {"a": 6.015}, "sites": [["Ag", "3c", 0, 0.5, 0.5], ["Ta", "1b", 0.5, 0.5, 0.5], ["S", "4e", 0.2762, 0.2762, 0.2762]], "relaxed_in": "r²SCAN+rVV10", "starting_structure": "a calculated one, made by putting other elements into a structure from the Materials Project or the Crystallography Open Database and relaxing it with the learned potential PET-OMat"}, "ground_state": {"method": "r²SCAN+rVV10", "program": "our DFT code", "energy_above_hull_meV_per_atom": 34, "magnetic_order": "none"}, "notes_on_the_results": {"notes": ["As the Fermi level rises through the gap, the defect's charge goes from +2 to +1, then 0, then −1. (+2/+1) lies 0.35 eV above the valence-band top and 3.38 eV below the conduction-band bottom. (+1/0) lies 1.41 eV above the valence-band top and 2.31 eV below the conduction-band bottom. (0/−1) lies 3.29 eV above the valence-band top and 0.43 eV below the conduction-band bottom.", "Counting from the valence-band top, the study from r²SCAN+rVV10's energies, in HSE06's gap of 2.8 eV, has (+1/0) at 1.06 eV; (0/−1) at 2.51 eV. That puts (+1/0) 1.72 eV and (0/−1) 0.27 eV below HSE06's conduction-band bottom.", "At a charge of +2, with two unpaired electrons and 84% of the atoms' spin on three Ta, it has 4 S at 2.35 Å and 2 Ta at 3.10 Å, where Ag had 4 S at 2.53 Å and 2 Ta at 3.01 Å. At a charge of +1, with one unpaired electron and 80% of the atoms' spin on three Ta, it has 4 S at 2.36 Å and 2 Ta at 3.02 Å, where Ag had 4 S at 2.53 Å and 2 Ta at 3.01 Å. At a charge of 0, it has 4 S at 2.35 Å and 2 Ta at 3.00 Å, where Ag had 4 S at 2.53 Å and 2 Ta at 3.01 Å. At a charge of −1, with one unpaired electron and 58% of the atoms' spin on one Ta, it has 4 S at 2.35 Å and 2 Ta at 3.02 Å, where Ag had 4 S at 2.53 Å and 2 Ta at 3.01 Å."], "on_the_method": {"known_error": "This sort of defect wasn't checked systematically, but donors' levels deeper than 0.1 eV were 0.4 eV from measured ones on average, and anion vacancies' 0.2 eV."}}, "run_times": {"this_property": ["Our DFT code, r²SCAN DFPT permittivity and Born charges with their ground state (8 atoms, 5×5×5 k-mesh, further k-points of its own for the field's response): 20 s on 4 vCPUs (AMD EPYC).", "Our DFT code, RPA@r²SCAN dielectric matrix at one q-point with its ground state (8 atoms, 4 k-points, 908 empty bands, 150 eV screening cutoff): 16 s on 16 vCPUs (Intel Xeon).", "Our DFT code, DD-RSH-CAM single point (8 atoms, 54 k-points): 54 s on 16 vCPUs (Intel Xeon).", "Our DFT code, DD-RSH-CAM's screened stand-in single point with band energies (8 atoms, 54 k-points, bands at 2 k-points): 86 s on 16 vCPUs (Intel Xeon).", "Our DFT code, r²SCAN single point, 2 runs (8 atoms): 7 s (54 k-points) and 8 s (256 k-points) on 4 vCPUs (AMD EPYC).", "Our DFT code, r²SCAN single point with band energies, 3 runs (8 atoms, 54 k-points): from 7 s (bands at 6 k-points) to 11 s (bands at 4 k-points) on 4 vCPUs, summing to 26 s.", "Our DFT code, HSE06 single point with band energies (8 atoms, 54 k-points, bands at 2 k-points): 42 s on 16 vCPUs (AMD EPYC).", "Our DFT code, r²SCAN single point with band energies (8 atoms, 5×5×5 k-mesh, bands at 4 k-points): 6 s on 4 vCPUs (AMD EPYC).", "Our DFT code, r²SCAN DFPT Γ-point phonons, permittivity and Born charges with their ground state (8 atoms, 5×5×5 k-mesh, further k-points of its own for the field's response): 24 s on 16 vCPUs (AMD EPYC).", "pydefect, finite-size charge corrections, 31 runs: 2 to 3 s each on 4 vCPUs, summing to 74 s.", "Its runs, timed or not, include those on the perfect crystal, and the semilocal search for the defect's structures."]}}